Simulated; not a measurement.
{"formula": "Mg3Rh4Bi", "space_group": "R-3m", "property": "Bader charges", "method": {"name": "r²SCAN, with Bader's analysis of the density", "program": "our DFT code", "known_error": "In our tests on over 100 crystals, our DFT code's and VASP's mean charges of an element differed by 0.01 e in the median, and by about 0.3 e at most, in perchlorates, where our DFT code's match a calculation with all the electrons."}, "notes": ["Sites are numbered by element in the order of the structure's list, and are given only where an element's atoms differ by 0.05 e or more.", "A Bader charge is not an oxidation state: in a salt it's usually smaller, and in an alloy it also counts how the atoms share the space.", "Our own script averages the atoms' charges, and gives any maximum of the density on a bond between two like atoms of a non-metal or metalloid to those atoms.", "Electrons between the atoms, as in an electride, count as an atom's unless the density has a maximum there.", "The values leave out spin–orbit coupling."], "caution": "The crystal's structure or ground state is in some doubt; see the notes after the results.", "structure": {"cell": {"a": 4.46, "c": 21.844}, "sites": [["Mg", "3a", 0, 0, 0], ["Mg", "6c", 0, 0, 0.2557], ["Rh", "6c", 0, 0, 0.1255], ["Rh", "6c", 0, 0, 0.3761], ["Bi", "3b", 0, 0, 0.5]], "relaxed_in": "r²SCAN", "starting_structure": "a calculated one from the Alexandria database"}, "values": {"mean_charges_e": {"Mg": 1.59, "Rh": -1.29, "Bi": 0.36}, "charges_of_unlike_sites_e": {"Rh1": -1.06, "Rh2": -1.51}, "mean_basin_volumes_Å3": {"Mg": 5.3, "Rh": 22.7, "Bi": 18.9}}, "ground_state": {"method": "r²SCAN", "program": "our DFT code", "energy_above_hull_meV_per_atom": 18, "magnetic_order": "none"}, "notes_on_the_results": {"notes": ["The remaining notes are on the crystal's structure and ground state.", "The crystal lies 18 meV per atom above another structure of this formula, one from our own calculations in space group Im-3m."]}, "run_times": {"this_property": ["Our DFT code, r²SCAN single point with Bader charges (8 atoms, 864 k-points): 16 s on 4 vCPUs (AMD EPYC)."]}}